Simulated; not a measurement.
{"formula": "LaAl3", "space_group": "P6_3/mmc", "property": "relaxed structure and ground state", "method": {"name": "revPBE", "program": "dft", "in_general": "The crystal is relaxed with density functional theory in a plane-wave PAW code, using revPBE, a GGA functional, with spin. DFT starts from a learned potential's guess (PET-MAD or PET-OMat) where that lies near the starting structure, and from the starting structure too where the guess goes far. A few collinear magnetic orders are tried wherever a moment survives, and the relaxation keeps the starting symmetry unless such an order lowers it. All this is at 0 K, for perfectly ordered crystals, without zero-point energy, spin–orbit coupling, a Hubbard U or long-range dispersion forces."}, "values": {"volume_Å3_per_atom": 22.78, "density_g_per_cm3": 4.01, "formation_energy_eV_per_atom": -0.446, "band_gap_eV": 0.0, "magnetic_order": "none"}, "structure": {"cell": {"a": 6.731, "c": 4.644}, "sites": [["La", "2c", "1/3", "2/3", 0.25], ["Al", "6h", 0.8624, 0.7248, 0.25]], "relaxed_in": "revPBE", "starting_structure": "a calculated one from the Materials Project", "before_relaxation": {"space_group": "P6_3/mmc", "cell": {"a": 6.695, "c": 4.622}, "sites": [["La", "2c", "1/3", "2/3", 0.25], ["Al", "6h", 0.8645, 0.729, 0.25]]}}, "notes_on_the_results": {"notes": ["Relaxed LaAl₃: space group P6_3/mmc, 8 atoms in the primitive cell, 22.78 Å³ per atom, 4.01 g/cm³", "Neighbours: La has 12 Al (6 at 3.26 and 6 at 3.38 Å) [distorted anticuboctahedron]. Al has 6 Al (2 at 2.78 and 4 at 2.82 Å) and 4 La (2 at 3.26 and 2 at 3.38 Å).", "Formation energy: −0.446 eV per atom, from double hcp La (space group P6_3/mmc) and fcc Al (space group Fm-3m).", "Magnetism: no moments survive from a start with parallel spins.", "Band gap (revPBE): none, so it is a metal. The density of states at the Fermi level, averaged over about 0.1 eV, is 0.37 per eV per atom."]}, "run_times": {"this_calculation": ["revPBE single point, 4 runs (8 atoms): from 5 s (216 k-points, light settings) to 13 s (80 k-points, spin-polarised) on 4 vCPUs, summing to 33 s.", "revPBE relaxation (8 atoms, 288 k-points, 6 steps): 22 s on 4 vCPUs (Intel Xeon).", "revPBE single point with band energies (8 atoms, 324 k-points, bands at 120 k-points): 10 s on 4 vCPUs (AMD EPYC).", "Together these used 4.3 vCPU-minutes."]}}